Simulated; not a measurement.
{"formula": "Sr2Ir2GaSn3", "space_group": "Cm", "property": "optical response and colour of a metal", "method": {"name": "r²SCAN", "program": "dft", "known_error": "In our tests on 21 metals, its reflectance near 633 nm missed the measured one by 4 percentage points in the median, but by 19 to 28 in copper, TiN and AuAl₂, and in an earlier test by 38 in VN."}, "notes": ["The spectrum is that of independent particles, without local fields or spin–orbit coupling. The free electrons' damping isn't calculated, but taken as 0.1 eV. The transitions between bands are smeared by 0.1 eV, and their lifetimes, which would smooth peaks and dips, are left out.", "A reflectance is a flat surface's at normal incidence, and the colour is that of its mirror reflection in daylight. They and ε are means over polarisations. The film is free-standing and has that mean ε, and the sunlight is AM1.5G. The sphere is far smaller than the wavelength, and a value for a range is a mean over photon energy.", "The lowest plasmon is taken as the first energy at which ε₁ rises through zero with an ε₂ under 2, or under 5 if that zero is sharp. The strongest peak of energy loss can lie far higher. Over 8 eV ε₁ often grazes zero, so the plasmon can be many eV wide, and another zero could have counted. Its energy hasn't been tested against measurement."], "values": {"unscreened_plasma_energy_of_free_electrons_eV": 3.88, "least_unscreened_plasma_energy_over_polarisations_eV": 2.97, "polarisation_of_plasmon_and_onset": "in the direction in which the crystal conducts best", "lowest_plasmon_eV": 13.45, "interband_onset_eV": null, "reflectance_percent": {"450 nm": 40, "550 nm": 42, "633 nm": 51, "650 nm": 52}, "permittivity_at_633_nm": {"ε1": -2.1, "ε2": 13}, "interband_ε2": {"0.5 eV": 44, "0.75 eV": 34, "1 eV": 24, "1.25 eV": 18, "1.5 eV": 18, "2 eV": 12, "3 eV": 11, "5 eV": 6.4}, "plasmonic_quality_−ε1/ε2_at_633_nm": 0.16, "colour_CIELAB": {"L*": 72, "a*": 6, "b*": 4, "C*": 7}, "sunlight_absorbed_by_an_opaque_piece_percent": 47, "daylight_through_a_10_nm_film_percent": 38, "width_of_hyperbolic_range_eV": 0.0, "absorption_of_a_small_sphere_in_water_um2_per_um3": {"400 to 700 nm": 20, "700 to 1350 nm": 7.1}, "mean_interband_ε2_from_800_to_2500_nm": 27}, "structure": {"cell": {"a": 11.657, "b": 4.326, "c": 7.506, "beta": 89.99}, "sites": [["Sr", "2a", 0, 0, 0], ["Sr", "2a", 0.1196, 0, 0.4812], ["Ir", "2a", 0.2695, 0, 0.0074], ["Ir", "2a", 0.8364, 0, 0.4986], ["Ga", "2a", 0.7329, 0, 0.193], ["Sn", "2a", 0.3986, 0, 0.7016], ["Sn", "2a", 0.4027, 0, 0.2998], ["Sn", "2a", 0.7085, 0, 0.8056]], "relaxed_in": "r²SCAN", "starting_structure": "a calculated one from the Open Quantum Materials Database"}, "ground_state": {"method": "r²SCAN", "program": "dft", "energy_above_hull_meV_per_atom": 27, "magnetic_order": "none"}, "notes_on_the_results": {"notes": ["The free electrons' plasma energy is 3.88 eV (4.8 along b, 3.6 along c and 3.0 along a). The plasmon is given for light polarised in the direction in which the crystal conducts best. That polarisation's ε₁ first rises through zero at 1.48 eV, but with an ε₂ of 17 that is too damped to count as a plasmon. The lowest zero that is sharp, or has little loss, is the plasmon at 13.45 eV.", "Up to 8 eV, the mean ε₂ of the transitions between bands has a local peak of 7.7 at 6.3 eV. For light polarised in the direction in which the crystal conducts best, the ε₂ of the transitions between bands is already over 1 at 0.3 eV, the lowest energy that is looked at, so no onset is given. A clear window, in which it stays under 1 just above the plasmon, is looked for only where the plasmon lies under 5 eV.", "At 633 nm, by axis, ε is −6.1 + 12i along b, −0.66 + 13i nearly perpendicular to the ab plane and 0.54 + 14i at 4° from a. Depending on the polarisation, the reflectance runs from 47 to 58%, a contrast of 11 points.", "The absorption of a small sphere of it in water has no strong, clear peak between 0.5 and 5 eV, but rises to 63 μm² per μm³ by 5 eV. The sphere's plasmon needs ε₁ near −3.5 and a small ε₂.", "From 3.61 eV to 6.49 eV, ε₁ is negative for one polarisation and positive for another, and that is the widest of several such stretches. But to count as hyperbolic it has to be larger in size than ε₂ in both, and no such range is 0.05 eV wide. Within that stretch it comes nearest at 5.00 eV, where ε is −2.3 + 6.4i at 3° from c and 2.0 + 5.5i nearly perpendicular to the bc plane."]}, "run_times": {"this_property": ["r²SCAN single point with independent-particle optics (8 atoms, 320 k-points, 80-point k-mesh for the optics, 130 bands, k·p interpolation between the k-points): 2.1 min on 4 vCPUs (AMD EPYC)."]}}